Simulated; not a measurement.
{"title": "Self-diffusion of Al in Ti₂AlN, by Al vacancies", "series": ["Guests in Ti₂AlN, on the Al site"], "method": "Plane-wave PAW DFT in our DFT code, in a neutral periodic cell of the ideal crystal, of fixed size, at 0 K, with no zero-point energy or spin–orbit coupling. The learned potential PET-OMat-S 1.0 proposed starting structures, and gives none of the values. r²SCAN relaxed them with quicker settings: a 2×2×2 k-mesh, a smearing of 0.2 eV, coarser grids, larger cores for a host's late metals, and plane waves that fade out around 390 eV. r²SCAN's energies are single points at those structures, on a 6×6×5 mesh (interpolated from a coarser one) with that cutoff at 510 eV and a search for lower electronic and magnetic states, and are extrapolated from a smearing of 0.1 eV to none. PBEsol, RPBE and optB86b-vdW gave single points on the coarse mesh, with spin only where r²SCAN has moments and with those structures stretched to each one's own lattice, and take r²SCAN's correction for the mesh. ", "search": "The potential found 9 forms and tried 35 paths between them. r²SCAN then made 9 relaxations, screened the saddles that could matter by single points, and made 3 climbing-image elastic bands, from bent starts. No saddle's vibrations were calculated. The search allows one vacancy, within 5.9 Å of the guest, and at most one host atom on a wrong site, so it leaves out clusters of vacancies. This is diffusion through the perfect lattice, while in a real film grain boundaries are often much faster.", "definitions": "The guest is one marked atom of the host's. The migration barrier is the highest saddle of the lowest path found on which the guest can travel without end, over the defect's lowest form. The activation energy also has the cost of making the vacancy. A removed host atom joins its own pure element (hexagonal close-packed Ti; face-centred cubic Al; N₂ gas), so energies for different sites aren't for one equilibrium. A relaxation volume is by how much the defect would swell the crystal at a fixed shape (which the bulk modulus also assumes), and directions are on the conventional cell's three axes.", "known_errors": "Against measurements, the main method's activation energies with equilibrium vacancies, taken at a pure element's chemical potential or midway between the two and not at these records' narrower limits, were 51% off on average (2.25 eV, and at worst 101% too high, for Mo in MoSi₂) for 10 cases in TiC, ZrC, NbC, NiAl, MoSi₂, TiSi₂, CoSi₂ and TiN, and 9 were too high. That misses our mark for the values. The other functionals erred alike. The cell's size and the search's limits explain a part. The rest, which wasn't tested, is probably that real samples are off stoichiometry, and diffuse by clusters of defects or along boundaries. So diffusion in a real film may be many decades faster. The barrier wasn't checked apart from the other terms. In tests, a final mesh 1.6 times as dense moved 9 barriers by 0.01 eV on average (0.4% of their size, and 0.03 eV at most), and 21 vacancies' formation energies by 0.03 eV on average (1.4% of their size, and 0.13 eV at most). Cells of twice the size moved 14 barriers by 0.09 eV on average (3.0% of their size, and 0.39 eV at most), and 12 vacancies' formation energies by 0.07 eV on average (2.3% of their size, and 0.29 eV at most). VASP in our DFT code's place moved 7 barriers by 0.01 eV on average (0.3% of their size, and 0.02 eV at most), and 4 vacancies' formation energies by 0.01 eV on average (0.3% of their size, and 0.02 eV at most). The search can miss a lower path or form. Of 53 routes that a test searched again, twice as hard and with other potentials, 4 ended with a saddle or a resting form over 0.1 eV lower, and 2 with one that much higher, by up to 23% of the barrier. ", "host": {"name": "Ti₂AlN", "structure": "layered MAX phase", "space_group": "P6_3/mmc (194)", "r²SCAN lattice constants, Å": [2.977, 2.977, 13.621], "r²SCAN bulk modulus, GPa": 167, "supercell": "128 sites, at least 11.91 Å from their images", "formation energy, eV per atom": {"r²SCAN": -1.3, "PBEsol": -1.29, "RPBE": -1.07, "optB86b-vdW": -1.28}, "r²SCAN mean Bader charges, e": {"Ti": 1.36, "Al": -0.84, "N": -1.88}}, "values": {"migration barrier, eV": {"r²SCAN": 0.77, "PBEsol": 0.76, "RPBE": 0.7, "optB86b-vdW": 0.72}, "vacancy's formation energy, eV": {"against pure Al": {"r²SCAN": 3.27, "PBEsol": 3.17, "RPBE": 2.94, "optB86b-vdW": 3.13}}, "activation energy with equilibrium vacancies, eV": {"against pure Al": {"r²SCAN": 4.05, "PBEsol": 3.92, "RPBE": 3.65, "optB86b-vdW": 3.85}}, "directions": "That barrier is for travel within the (0 0 1) plane or any equivalent. No way in all three dimensions was established. A vacancy that goes further than 5.9 Å from the guest wasn't tried, and might open more directions at that barrier.", "agreement": "r²SCAN, PBEsol, RPBE and optB86b-vdW put the migration barrier from 0.70 to 0.77 eV, a spread of 9% of r²SCAN's value."}, "rates": {"about": "Each is log₁₀ of a rate in s⁻¹, as ν exp(−E/kT) with that functional's energy. ν is 4 THz, the frequency in a sine-shaped well of the limiting hop's r²SCAN height, length and mass. That leaves out the entropy and the number of equivalent hops, which can add two or more decades, and an error of 0.1 eV is 0.75 decades at 400 °C.", "one vacancy's passages over the highest saddle": {"100 °C": {"r²SCAN": 2.2, "PBEsol": 2.4, "RPBE": 3.1, "optB86b-vdW": 2.9}, "400 °C": {"r²SCAN": 6.8, "PBEsol": 6.9, "RPBE": 7.4, "optB86b-vdW": 7.2}, "800 °C": {"r²SCAN": 9.0, "PBEsol": 9.0, "RPBE": 9.3, "optB86b-vdW": 9.2}}}, "the lowest form, in r²SCAN": {"form": "The guest is on a site of Al, 0.0 Å from its centre. Empty site: Al (5.2 Å from the guest).", "guest's nearest atoms' distances, Å": {"Ti": [2.82, 2.82, 2.82, 2.82, 2.82, 2.83], "Al": [2.97, 2.98, 2.98, 2.99, 2.99, 2.99]}, "guest's Bader charge, e": -0.86, "guest's Bader volume, Å³": 20.9, "guest's moment, μB": 0.0, "relaxation volume, Å³": 0.0, "atoms around the guest (x y z from it, Å)": "Ti -1.48 -0.87 2.24; Ti -1.49 -0.87 -2.24; Ti 0.01 1.72 2.24; Ti 0.01 1.72 -2.24; Ti 1.49 -0.86 -2.24; Ti 1.49 -0.86 2.24; Al 2.97 0.00 0.00; Al 1.49 -2.58 0.00; Al 1.49 2.59 0.00; Al -1.50 -2.58 0.00; Al -1.52 2.58 0.00; Al -2.99 0.03 0.00"}, "the highest saddle, in r²SCAN": {"on a hop in which": "an atom of Al moves 2.92 Å", "that atom's nearest atoms' distances, Å": {"Al": [2.55, 2.78], "Ti": [2.63, 2.63, 3.01, 3.01, 3.01, 3.01]}, "guest's nearest atoms' distances, Å": {"Ti": [2.81, 2.81, 2.81, 2.81, 2.84, 2.84], "Al": [2.95, 2.98, 3.0, 3.0, 3.03]}, "guest's moment, μB": 0.0, "relaxation volume, Å³": 2.3, "atoms around the guest (x y z from it, Å)": "Ti 1.49 -0.83 2.24; Ti 1.49 -0.83 -2.24; Ti -1.52 -0.84 2.22; Ti -1.52 -0.84 -2.22; Ti 0.00 1.75 2.23; Ti 0.00 1.75 -2.23; Al 1.47 -2.56 0.00; Al 2.98 0.02 0.00; Al -2.98 0.28 0.00; Al 1.50 2.60 0.00; Al -1.46 2.65 0.00"}, "path": {"about": "Energies here are r²SCAN's with the quicker settings, over form A, which is the lowest with the final ones. These hops can be repeated without end, and each round advances the guest by 2.58 Å along [1 2 0] on average.", "forms": {"A": {"energy, eV": 0.0, "form": "The guest is on a site of Al, 0.0 Å from its centre. Empty site: Al (5.2 Å from the guest)."}, "B": {"energy, eV": 0.0, "form": "The guest is on a site of Al, 0.03 Å from its centre. Empty site: Al (2.9 Å from the guest)."}, "C": {"energy, eV": 0.0, "form": "The guest is on a site of Al, 0.0 Å from its centre. Empty site: Al (5.2 Å from the guest)."}}, "hops": [{"from": "B", "to": "C", "in which": "an atom of Al moves 2.92 Å", "top, eV": 0.76}, {"from": "C", "to": "B", "in which": "an atom of Al moves 2.92 Å", "top, eV": 0.76}, {"from": "B", "to": "B", "in which": "an atom of Al moves 2.92 Å", "top, eV": 0.76}, {"from": "B", "to": "B", "in which": "the guest moves 2.92 Å", "top, eV": 0.76}]}, "run_times": ["r²SCAN relaxation of the perfect supercell, in our DFT code (128 atoms): 70 s on 16 vCPUs (AMD EPYC).", "r²SCAN single points at the full cutoff, on the fine mesh with a search for lower electronic states, and on the coarse mesh, in our DFT code, 6 runs (127 to 128 atoms): 373 to 1,659 s each on 32 vCPUs (AMD EPYC).", "single points in PBEsol, RPBE, optB86b-vdW, in our DFT code, 3 runs (127 to 128 atoms): 147 to 2,057 s each on 8 vCPUs (AMD EPYC).", "relaxations of a reference crystal or molecule in each functional, in our DFT code, 8 runs (2 to 8 atoms): 4 to 39 s each on 8 vCPUs (AMD EPYC).", "a search for forms and paths with the learned potential PET-OMat-S 1.0, which only proposes structures (127 atoms): 359 s on 8 vCPUs (AMD EPYC).", "a stretch of the search for the lowest path, which is many r²SCAN relaxations and elastic bands, in our DFT code (127 atoms): 1,125 s on 16 vCPUs (AMD EPYC).", "single points in HSE06, in our DFT code (127 atoms): 131 s on one H200.", "a search for single sites' forms with the learned potential PET-OMat-S 1.0, which only proposes structures (127 atoms): 326 s on 4 vCPUs (AMD EPYC).", "r²SCAN relaxations of one site, in our DFT code (127 atoms): 142 s on 8 vCPUs (AMD EPYC)."]}